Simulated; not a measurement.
{"formula": "WO3", "space_group": "P2_1/c", "property": "relaxed structure and ground state", "method": {"name": "vdW-DF2", "program": "VASP 6.6.1", "in_general": "The crystal is relaxed with density functional theory in VASP, a plane-wave PAW code, using vdW-DF2, a nonlocal van der Waals functional, with spin. DFT starts from a learned potential's guess (PET-MAD or PET-OMat) where that lies near the starting structure, and from the starting structure too where the guess goes far. A few collinear magnetic orders are tried wherever a moment survives, and the relaxation keeps the starting symmetry unless such an order lowers it. All this is at 0 K, for perfectly ordered crystals, without zero-point energy, spin–orbit coupling or a Hubbard U. VASP gives the energies, forces and stresses, and our own optimiser moves the atoms and the cell, with the stress corrected for the finite cutoff."}, "structure": {"cell": {"a": 7.522, "b": 7.714, "c": 10.846, "beta": 133.14}, "sites": [["W", "4e", 0.0311, -0.0251, 0.2825], ["W", "4e", 0.4702, 0.4691, 0.7208], ["O", "4e", 0.0063, 0.2585, 0.7219], ["O", "4e", 0.22, 0.0411, 0.9966], ["O", "4e", 0.2275, 0.0165, 0.5044], ["O", "4e", 0.2738, 0.5313, 0.2763], ["O", "4e", 0.2757, 0.5305, 0.7744], ["O", "4e", 0.5019, 0.7586, 0.223]], "relaxed_in": "vdW-DF2", "starting_structure": "a measured one from the Crystallography Open Database", "before_relaxation": {"space_group": "P2_1/c", "cell": {"a": 7.306, "b": 7.54, "c": 10.527, "beta": 133.06}, "sites": [["W", "4e", 0.0269, 0.0353, 0.2807], ["W", "4e", 0.4606, 0.5269, 0.7141], ["O", "4e", 0.0219, 0.2432, 0.7318], ["O", "4e", 0.2088, 0.016, 0.9944], ["O", "4e", 0.2219, 0.0383, 0.5046], ["O", "4e", 0.2813, 0.5364, 0.2839], ["O", "4e", 0.2919, 0.535, 0.7894], ["O", "4e", 0.4992, 0.7395, 0.2152]]}}, "values": {"volume_Å3_per_atom": 14.35, "density_g_per_cm3": 6.71, "formation_energy_eV_per_atom": -2.501, "band_gap_eV": 1.61, "least_direct_gap_eV": 1.61, "magnetic_order": "none"}, "measured": ["The calculation began from the structure of COD 2106382 (Loopstra and Rietveld, Acta Crystallographica B 25, 1420, 1969)."], "notes_on_the_results": {"notes": ["Relaxed WO₃: space group P2_1/c, 32 atoms in the primitive cell, 14.35 Å³ per atom, 6.71 g/cm³", "Neighbours: W1 and W2 have 6 O at 1.79 to 2.22 Å [WO₆ octahedron, uneven bonds, angles 79 to 101°]. O1, O2, O3 and O6 have 2 W (1 at 1.79 to 1.82 and 1 at 2.11 to 2.22 Å) (157 to 167° apart). O4 and O5 have 2 W at 1.90 to 1.97 Å (161° apart). The shortest W–W distance is 3.82 Å.", "The strongest bonds, judged by their lengths, form a three-dimensional network, which would be layers without the W–O bonds of 2.22 Å or more.", "DFT ends in this structure from the starting structure. From a learned potential's guess it ends with 16 of the 32 atoms over 0.15 Å from their places here, by up to 0.50 Å for O. That is 21 meV lower for all 32 atoms together.", "Formation energy: −2.501 eV per atom, from bcc W (space group Im-3m) and O₂ molecules.", "Magnetism: no moments survive from a start with parallel spins.", "Band gap (vdW-DF2): 1.61 eV, direct, at Γ."]}, "run_times": {"this_calculation": ["The learned potential PET-MAD, first guess at the structure, which DFT may not use (32 atoms): 19 s on 4 vCPUs (Intel Xeon).", "VASP, vdW-DF2 single point, 4 runs (32 atoms): from 3.0 min (48 k-points) to 5.5 min (12 k-points, spin-polarised, light settings) on 32 vCPUs, summing to 16 min.", "The learned potential PET-OMat, finite-difference Hessian to precondition DFT's relaxation, 4 runs (32 atoms): 11 to 13 s each on 4 vCPUs (Intel Xeon), summing to 48 s.", "VASP, vdW-DF2 relaxation, 3 runs (32 atoms): from 5.9 min (12 k-points, 4 steps) to 10 min (12 k-points, 9 steps) on 32 vCPUs, summing to 24 min.", "VASP, vdW-DF2 relaxation, unconverged (32 atoms, 8 k-points, 26 steps): 18 min on 32 vCPUs (AMD EPYC).", "VASP, vdW-DF2 single point with band energies (32 atoms, 3×3×3 k-mesh, bands at 111 k-points): 21 min on 32 vCPUs (AMD EPYC).", "Together these used 43 vCPU-hours."]}}